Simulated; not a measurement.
{"formula": "Na2BiGaBr6", "space_group": "R3", "property": "spin–orbit splittings at the band edges", "method": {"name": "r²SCAN with spin–orbit coupling", "program": "dft", "known_error": "In our tests on 11 semiconductors with no atom heavier than tellurium, r²SCAN's split-off energies were typically 5% under the measured ones (in Carrier and Wei, arXiv:cond-mat/0403409), while its gaps are usually too narrow, and its spin splittings have had only one test against measurement (Sakano et al., arXiv:1205.3005)."}, "notes": ["The bands, and so the gap, were made self-consistent with spin–orbit coupling, with no atom moved.", "Coordinates of k are in the reciprocal axes of the conventional cell.", "The remaining notes are on the crystal's structure and ground state.", "Without spin–orbit coupling, the gap in r²SCAN+rVV10 of a compound of Pb, Bi or Po can be far wider than the real one, as it is in PbTe and Bi₂Te₃.", "With spin–orbit coupling a gap in r²SCAN+rVV10 is usually too narrow, so it needn't be nearer the real one than the gap without."], "structure": {"cell": {"a": 7.368, "c": 20.216}, "sites": [["Na", "3a", 0, 0, 0], ["Na", "3a", 0, 0, 0.4896], ["Bi", "3a", 0, 0, 0.681], ["Ga", "3a", 0, 0, 0.1907], ["Br", "9b", 0.0192, 0.7074, 0.5914], ["Br", "9b", 0.019, 0.3411, 0.7557]], "relaxed_in": "r²SCAN+rVV10", "starting_structure": "a calculated one from the Alexandria database"}, "values": {"r²SCAN_gap_without_the_coupling_eV": 2.41, "r²SCAN_gap_with_the_coupling_eV": 1.4, "valence_top_at": "near k = (0.02, 0, 0.02)", "conduction_bottom_at": "near k = (0.04, 0.04, 0)", "valence_spin_splitting_meV": 12, "valence_spin_splitting_coefficient_α_eV_Å": 0.3, "conduction_spin_splitting_meV": 99, "conduction_spin_splitting_coefficient_α_eV_Å": 0.75}, "ground_state": {"method": "r²SCAN+rVV10", "program": "dft", "energy_above_hull_meV_per_atom": 88, "magnetic_order": "none"}, "notes_on_the_results": {"notes": ["Without the coupling, the conduction edge at the zone-boundary point k = (0, 0.5, 1) has three levels within 488 meV. With it, the second pair of levels there lies 1.40 eV higher than the first, and the third 1.71 eV higher. The closest fit to one threefold level has a split-off energy of 1.51 eV. That doesn't count as a value, since levels so far apart may be unrelated, and fit by chance.", "Without the coupling, the valence edge isn't a threefold level that lies clear of the other bands, so it gets no split-off energy.", "Spins at the valence edge: the band's two branches lie 12 meV apart. The edge lies 0.021 Å⁻¹ from Γ, where time reversal makes them meet, and 2.7 meV higher than the band there. Near Γ they part by 2αk, with a linear coefficient α of 0.30 eV Å across [0 0 1] and next to nothing along it. The spins circle round the point at right angles to k, in Rashba's pattern. Their component along any one axis makes up at most 50% of their squared length, with each direction of k weighted by its splitting squared. Rashba's pattern makes up 92% of the spins' squared length, with the same weights.", "Spins at the conduction edge: the band's two branches lie 99 meV apart. The edge lies 0.071 Å⁻¹ from Γ, where time reversal makes them meet, and 26 meV lower than the band there. Near Γ they part by 2αk, with a linear coefficient α of 0.75 eV Å across [0 0 1] and next to nothing along it. The spins mix Rashba's pattern with a radial one. Their component along any one axis makes up at most 50% of their squared length, with each direction of k weighted by its splitting squared. Rashba's pattern makes up 43% of the spins' squared length, with the same weights."]}, "run_times": {"this_property": ["r²SCAN single point, 2 runs (10 atoms): 7 s (3×3×3 k-mesh) and 19 s (5×5×5 k-mesh) on 4 vCPUs.", "r²SCAN single point with band energies, 2 runs (10 atoms, 3×3×3 k-mesh): 20 s (bands at 26 k-points) and 22 s (bands at 51 k-points) on 4 vCPUs.", "r²SCAN+SOC single point with band energies (10 atoms, 3×3×3 k-mesh, with a search for the band edges over many further k-points): 27 s on 16 vCPUs (Intel Xeon).", "Together these used 12 vCPU-minutes."]}}